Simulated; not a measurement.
{"formula": "Ac3FeO6", "space_group": "Cmc2_1", "property": "relaxed structure and formation energy", "method": {"name": "r²SCAN+U (U = 2.5 eV on Fe)", "program": "dft", "known_error": "On oxides and halides with a U in our tests, it missed measured formation enthalpies by 0.03 eV per atom and volumes by 1% on average."}, "notes": ["A learned potential took the relaxation's first steps, and DFT finished it. No distortion of lower symmetry was looked for, except any that an order of spins or orbitals brings, so the crystal may be unstable against one.", "The values with spin–orbit coupling rest on a further run, with no atom moved and the spins started along c. All the others leave it out.", "The hull is built from a list of measured and predicted phases of these elements, in the same method. Most of those were relaxed by a learned potential and then loosely by DFT, which in a few left the potential's cell as it was.", "The energies of the metals with a U, and of O₂, F₂ and Cl₂, each have a shift that is fitted to measured formation enthalpies.", "A label such as Ac1 counts that element's sites, in the structure's order.", "The formation energy is relative to Fe's fitted energy, fcc Ac and O₂'s fitted energy.", "Our list of phases has no other structure of this formula, so none was compared.", "Actinium has no stable isotope, so this crystal is radioactive.", "In our tests on oxides, the gap in r²SCAN with a U missed measured ones by 0.5 eV on average, and was about as often too wide as too narrow.", "r²SCAN+U can choose the wrong magnetic order, or give one to a crystal that really has none."], "values": {"formation_energy_eV_per_atom": -3.248, "energy_above_hull_meV_per_atom": 21, "band_gap_eV": 3.18, "gap_is_direct": false, "least_direct_gap_eV": 3.56, "density_g_per_cm3": 7.91, "volume_Å3_per_atom": 17.49, "magnetic_order": "ferromagnetic", "kind_of_order_is_decided_in_this_method": true, "net_moment_μB_per_formula_unit": 5.0, "formation_energy_with_spin_orbit_eV_per_atom": -3.245, "band_gap_with_spin_orbit_eV": 3.17, "dimensions_of_bonding": 3, "is_polar": true, "nearest_neighbours_Å": {"Fe–O": 1.9, "Ac–O": 2.43}, "neighbours": {"Fe": "4 O (2 at 1.90 and 2 at 1.91 Å) [FeO₄ tetrahedron, angles 99 to 121°]", "Ac1": "7 O at 2.50 to 2.71 Å", "Ac2": "7 O at 2.43 to 2.85 Å", "O1": "1 Fe at 1.90 Å and 4 Ac (2 at 2.84 and 2 at 2.85 Å)", "O2 and O3": "1 Fe at 1.90 to 1.91 Å and 3 Ac at 2.52 to 2.71 Å", "O4": "4 Ac at 2.43 to 2.51 Å"}, "shortest_distances_of_other_pairs_Å": {"Fe–Ac": 3.46, "Ac–Ac": 3.76}, "lowest_mixture_of_other_formulas": [{"formula": "Ac2O3", "space_group": "P-3m1", "share_of_atoms": 0.5, "formation_energy_eV_per_atom": -3.688, "structure_is_from": "the Materials Project"}, {"formula": "AcFeO3", "space_group": "R-3c", "share_of_atoms": 0.5, "formation_energy_eV_per_atom": -2.849, "structure_is_by_analogy": true}], "energy_above_that_mixture_meV_per_atom": 21}, "structure": {"cell": {"a": 9.727, "b": 12.24, "c": 5.876}, "sites": [["Fe", "4a", 0, 0.1917, 0], ["Ac", "4a", 0, 0.3936, 0.4288], ["Ac", "8b", 0.1935, 0.108, 0.4624], ["O", "4a", 0, 0.0483, 0.1236], ["O", "4a", 0, 0.2135, 0.6802], ["O", "8b", 0.1489, 0.2585, 0.1594], ["O", "8b", 0.1588, 0.4898, 0.6984]], "relaxed_in": "r²SCAN+U (U = 2.5 eV on Fe)", "before_relaxation": {"source": "a calculated one from the Alexandria database", "space_group": "Cmc2_1", "cell": {"a": 9.783, "b": 12.29, "c": 5.901}, "sites": [["Fe", "4a", 0, 0.1921, 0], ["Ac", "4a", 0, 0.3943, 0.4278], ["Ac", "8b", 0.1941, 0.1082, 0.4618], ["O", "4a", 0, 0.0484, 0.1262], ["O", "4a", 0, 0.2128, 0.6775], ["O", "8b", 0.1494, 0.2595, 0.1604], ["O", "8b", 0.1588, 0.4896, 0.6979]]}}, "notes_on_the_results": {"notes": ["Through its 4 O, Fe shares edges with 3 Ac, and corners with 7 Ac. Through its 7 O, Ac1 shares edges with 1 Fe and 8 Ac, and corners with 1 Fe and 2 Ac. Through its 7 O, Ac2 shares a face with 1 Ac, edges with 1 Fe and 5 Ac, and corners with 3 Fe and 5 Ac.", "The relaxed crystal is itself among the listed phases, one built by analogy with a form of La₃FeO₆.", "Occupations of the d shells' natural orbitals, out of 1 for each spin, with U = 2.5 eV on Fe: Fe, majority 1.00 × 2, 0.99 × 3 and minority 0.23 × 2, 0.20, 0.13, 0.12.", "The band gap runs from the top of the valence bands at the zone-boundary point k = (0.5, 0.5, 0) in the majority spin to the bottom of the conduction bands at Γ in the other. The least direct gap within one spin lies at Γ. Here k is in the reciprocal axes of the conventional cell."]}, "run_times": {"relaxation_and_ground_state": ["The learned potential PET-OMat, first guess at the structure, which DFT may not use (20 atoms): 10 s on 4 vCPUs (AMD EPYC).", "r²SCAN+U single point, 6 runs (20 atoms, 32 k-points): from 64 s (spin-polarised, light settings) to 2.6 min (spin-polarised) on 4 vCPUs (Intel Xeon), summing to 10 min.", "r²SCAN+U single point, 9 runs (spin-polarised): from 32 s (40 atoms, 16 k-points, light settings) to 3.4 min (40 atoms, 64 k-points) on 16 vCPUs, summing to 15 min.", "r²SCAN+U single point (80 atoms, 32 k-points, spin-polarised): 21 min on 32 vCPUs (Intel Xeon).", "r²SCAN+U relaxation (20 atoms, 32 k-points, spin-polarised, 6 steps): 3.1 min on 16 vCPUs (Intel Xeon).", "r²SCAN+U single point with band energies, 4 runs (20 atoms, spin-polarised): from 20 s (16 k-points, bands at 13 k-points) to 2.2 min (128 k-points, bands at 10 k-points) on 16 vCPUs, summing to 5.3 min.", "r²SCAN+U+SOC single point with band energies (20 atoms, 16 k-points, bands at 13 k-points): 3.7 min on 16 vCPUs (Intel Xeon).", "Together these used 19 vCPU-hours."]}}